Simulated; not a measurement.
{"formula": "NiP4O11", "space_group": "P2_1/c", "property": "effective masses", "method": {"name": "r²SCAN+U without spin–orbit coupling or phonons, as the bare bands' conductivity masses, averaged over each edge's carriers at 300 K", "program": "The DFT code and BoltzTraP2 26.3.1"}, "notes": ["A carrier's mass is the harmonic mean over directions.", "The distance to the next band is the least at one k-point, among the states within 0.1 eV of the edge.", "A density-of-states mass is that of one band with both spins which would hold as many carriers.", "The moments are held in their order, which a real crystal may have lost at 300 K. Another order, even of nearly the same energy, can halve or double a heavy mass.", "Values are capped at 50 mₑ. A heavier mass is only rough, and the interpolation's noise can make it far too light.", "These masses can depend strongly on the U, and with the same U two codes differed by a quarter in one of our tests. Real carriers in such a crystal may hop as small polarons, which are left out.", "Coordinates of k are in the reciprocal axes of the conventional cell.", "The remaining notes are on the crystal's structure and ground state.", "A crystal with this formula and space group has been made, but this one began from another, predicted structure, and needn't have the same arrangement of atoms.", "In our tests on oxides of divalent Mn or Ni, the gap in r²SCAN with a U was mostly too narrow, by up to 1.8 eV.", "r²SCAN+U can choose the wrong magnetic order, or give one to a crystal that really has none."], "caution": "Some of these results are doubtful; see the notes after them.", "structure": {"cell": {"a": 5.301, "b": 22.273, "c": 7.4, "beta": 110.57}, "sites": [["Ni", "4e", 0.0048, 0.1145, 0.3694], ["P", "4e", 0.3041, 0.0718, 0.8084], ["P", "4e", 0.3191, 0.6782, 0.5524], ["P", "4e", 0.3906, 0.6952, 0.9683], ["P", "4e", 0.3989, 0.036, 0.2066], ["O", "4e", 0.0664, 0.0759, 0.6333], ["O", "4e", 0.0802, 0.6549, 0.3999], ["O", "4e", 0.1812, 0.6838, 0.0525], ["O", "4e", 0.2124, 0.0451, 0.311], ["O", "4e", 0.2262, 0.0452, 0.9767], ["O", "4e", 0.2469, 0.6936, 0.7341], ["O", "4e", 0.3415, 0.5669, 0.2513], ["O", "4e", 0.3556, 0.1618, 0.4801], ["O", "4e", 0.4276, 0.1356, 0.8812], ["O", "4e", 0.4471, 0.5364, 0.7049], ["O", "4e", 0.4621, 0.7337, 0.4999]], "relaxed_in": "r²SCAN+U (U = 2.4 eV on Ni)", "starting_structure": "a calculated one from the Materials Project"}, "values": {"electron_mass_mₑ": 8.2, "electron_masses_by_direction_mₑ": {"along [101]": 3.0, "along b": "over 50", "at 20° from a": "over 50"}, "electron_density_of_states_mass_mₑ": 8.6, "effective_density_of_conduction_states_at_300_K_per_cm3": 6.3e+20, "conduction_bottom_at": "zone-boundary point k = (0.5, 0, 0)", "distance_to_the_next_conduction_band_of_its_spin_eV": 0.0, "distance_to_the_conduction_bottom_of_the_other_spin_eV": 0.6, "hole_mass_mₑ": 6.5, "hole_masses_by_direction_mₑ": {"along a": 2.2, "normal to the ab plane": "over 50", "along b": "over 50"}, "hole_density_of_states_mass_mₑ": 6.1, "effective_density_of_valence_states_at_300_K_per_cm3": 3.8e+20, "valence_top_at": "zone-boundary point k = (0.5, 0, 0)", "distance_to_the_next_valence_band_of_its_spin_eV": 0.0, "distance_to_the_valence_top_of_the_other_spin_eV": 0.29}, "ground_state": {"method": "r²SCAN+U", "program": "dft", "energy_above_hull_meV_per_atom": 0, "magnetic_order": "ferromagnetic", "kind_of_order_is_decided_in_this_method": false}, "notes_on_the_results": {"notes": ["Electrons, whose edge lies at the zone-boundary point k = (0.5, 0, 0): 2.97 mₑ along [101], 63 along b and 70 at 20° from a, with a harmonic mean of 8.17. Their density-of-states mass, that of one band with both spins which would hold as many carriers as all their valleys do, is 8.57 mₑ. At the edge's own wavevector, the next band of its spin lies 0.03 eV higher. Among the states within 0.1 eV of the edge, that vertical distance falls to zero. The other spin's edge lies about 0.60 eV higher.", "Holes, whose edge lies at the zone-boundary point k = (0.5, 0, 0): 2.20 mₑ along a, 150 normal to the ab plane and 270 along b, with a harmonic mean of 6.46. Their density-of-states mass, that of one band with both spins which would hold as many carriers as all their valleys do, is 6.12 mₑ. At the edge's own wavevector, the next band of its spin lies 0.01 eV lower. Among the states within 0.1 eV of the edge, that vertical distance falls to zero. The other spin's edge lies about 0.29 eV lower.", "The remaining notes are on the crystal's structure and ground state.", "The magnetic order is undecided, since the lowest states are too close to rank with confidence."], "on_the_method": {"known_error": "We have no test on magnets or on bands as narrow as its electrons' and holes', whose masses depend strongly on the functional and the U, and whose real carriers often hop as small polarons."}}, "run_times": {"this_property": ["r²SCAN+U single point with band energies, 6 runs (64 atoms, 48 k-points, spin-polarised): from 2.1 min (bands at 33 k-points) to 10 min (bands at 160 k-points) on 16 vCPUs, summing to 37 min.", "BoltzTraP2, band interpolation and Boltzmann transport (64 atoms, 24 bands, 182 irreducible k-points): 4 s on 4 vCPUs (AMD EPYC).", "Together these used 9.9 vCPU-hours."]}}